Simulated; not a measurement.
{"formula": "Ag2FeI4", "space_group": "I-42m", "property": "effective masses", "method": {"name": "r²SCAN+U+rVV10 without spin–orbit coupling or phonons, as the bare bands' conductivity masses, averaged over each edge's carriers at 300 K", "program": "The DFT code and BoltzTraP2 26.3.1"}, "notes": ["A carrier's mass is the harmonic mean over directions.", "The distance to the next band is the least at one k-point, among the states within 0.1 eV of the edge.", "The masses are averaged over magnetic domains.", "Spin–orbit coupling on its heavy atoms can change the masses markedly.", "The moments are held in their order, which a real crystal may have lost at 300 K. Another order, even of nearly the same energy, can halve or double a heavy mass.", "These masses can depend strongly on the U, and with the same U two codes differed by a quarter in one of our tests. Real carriers in such a crystal may hop as small polarons, which are left out.", "The remaining notes are on the crystal's structure and ground state.", "In our tests on five chlorides and bromides, the gap in r²SCAN with a U was up to 1.5 eV too narrow.", "With spin–orbit coupling a gap in r²SCAN+U+rVV10 is usually too narrow, so it needn't be nearer the real one than the gap without.", "r²SCAN+U+rVV10 can choose the wrong magnetic order, or give one to a crystal that really has none."], "caution": "Some of these results are doubtful; see the notes after them.", "structure": {"cell": {"a": 6.346, "c": 12.406}, "sites": [["Ag", "4d", 0, 0.5, 0.25], ["Fe", "2a", 0, 0, 0], ["I", "8i", 0.2527, 0.2527, 0.1128]], "relaxed_in": "r²SCAN+U+rVV10 (U = 2.5 eV on Fe)", "starting_structure": "a calculated one, made by putting other elements into a structure from the Materials Project or the Crystallography Open Database and relaxing it with the learned potential PET-OMat"}, "values": {"electron_mass_mₑ": 12, "electron_masses_by_direction_mₑ": {"in the ab plane": 16, "along c": 8.4}, "electron_density_of_states_mass_mₑ": 6.4, "effective_density_of_conduction_states_at_300_K_per_cm3": 4.1e+20, "distance_to_the_next_conduction_band_of_its_spin_eV": 0.11, "hole_mass_mₑ": 2.0, "hole_masses_by_direction_mₑ": {"in the ab plane": 1.8, "along c": 2.8}, "hole_density_of_states_mass_mₑ": 6.3, "effective_density_of_valence_states_at_300_K_per_cm3": 4e+20, "distance_to_the_next_valence_band_of_its_spin_eV": 0.0}, "ground_state": {"method": "r²SCAN+U+rVV10", "program": "dft", "energy_above_hull_meV_per_atom": 30, "magnetic_order": "antiferromagnetic"}, "notes_on_the_results": {"notes": ["The magnetic cell is twice as large as the crystal's primitive cell. That folds the bands, so the next band can be the same one, brought from another wavevector."], "on_the_method": {"known_error": "We have no test on magnets or on bands as narrow as its electrons', whose masses depend strongly on the functional and the U, and whose real carriers often hop as small polarons."}}, "run_times": {"this_property": ["r²SCAN+U+rVV10 single point with band energies, 7 runs (14 atoms, 108 k-points, spin-polarised): from 37 s (bands at 1 k-point) to 9.5 min (bands at 320 k-points) on 16 vCPUs (Intel Xeon), summing to 28 min.", "BoltzTraP2, band interpolation and Boltzmann transport (14 atoms, 16 bands, 557 irreducible k-points): 28 s on 4 vCPUs (AMD EPYC).", "Together these used 7.5 vCPU-hours."]}}